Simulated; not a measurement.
{"formula": "Al2(CN2)3", "space_group": "R-3c", "property": "effective masses", "method": {"name": "r²SCAN without spin–orbit coupling or phonons, as the bare bands' conductivity masses, averaged over each edge's carriers at 300 K", "program": "The DFT code and BoltzTraP2 26.3.1", "known_error": "In our tests against HSE06 with spin–orbit coupling, r²SCAN's mean masses were 8% off for the electrons of 12 semiconductors and 13% off for the holes of nine, which were mostly too light."}, "notes": ["A carrier's mass is the harmonic mean over directions.", "The distance to the next band is the least at one k-point, among the states within 0.1 eV of the edge.", "Coordinates of k are in the reciprocal axes of the conventional cell.", "The remaining notes are on the crystal's structure and ground state.", "The gap in r²SCAN is typically 20 to 30% too narrow, by our tests."], "values": {"electron_mass_mₑ": 1.0, "electron_masses_by_direction_mₑ": {"in the ab plane": 1.3, "along c": 0.73}, "electron_density_of_states_mass_mₑ": 1.0, "effective_density_of_conduction_states_at_300_K_per_cm3": 2.6e+19, "conduction_bottom_at": "Γ", "distance_to_the_next_conduction_band_eV": 1.14, "hole_mass_mₑ": 2.0, "hole_masses_by_direction_mₑ": {"in the ab plane": 1.7, "along c": 3.2}, "hole_density_of_states_mass_mₑ": 5.8, "effective_density_of_valence_states_at_300_K_per_cm3": 3.5e+20, "valence_top_at": "near k = (0.07, 0.07, 0)", "distance_to_the_next_valence_band_eV": 0.0}, "structure": {"cell": {"a": 5.429, "c": 27.472}, "sites": [["Al", "12c", 0, 0, 0.1652], ["C", "18e", 0.3137, 0, 0.25], ["N", "36f", 0.001, 0.3874, 0.54]], "relaxed_in": "r²SCAN", "starting_structure": "a calculated one from the Alexandria database"}, "ground_state": {"method": "r²SCAN", "program": "dft", "energy_above_hull_meV_per_atom": 70, "magnetic_order": "none"}, "run_times": {"this_property": ["r²SCAN single point with band energies, 2 runs (22 atoms, 49 k-points): 5 s (bands at 1 k-point) and 9 s (bands at 35 k-points) on 4 vCPUs (AMD EPYC).", "r²SCAN single point with band energies, 5 runs (22 atoms, 49 k-points): from 7 s (bands at 251 k-points) to 16 s (bands at 320 k-points) on 16 vCPUs (AMD EPYC), summing to 48 s.", "BoltzTraP2, band interpolation and Boltzmann transport (22 atoms, 5 bands, 718 irreducible k-points): 18 s on 4 vCPUs (Intel Xeon).", "Together these used 15 vCPU-minutes."]}}